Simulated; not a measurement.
{"formula": "DyPS4", "space_group": "I4_1/acd", "property": "doping limits", "method": {"name": "r²SCAN supercells of the charged native defects, at one k-point, corrected for their size, and set against HSE06's band edges", "program": "VASP 6.6.1, with our DFT code for the band edges and the permittivity, and pydefect 0.10.1 for the correction", "known_error": "Where two crystals' limits differed by 0.75 eV or more, the one with the lower value had reached the higher measured carrier density in 26 of 26 p-type pairs, mostly against three oxides, and 36 of 47 n-type ones, and in wide gaps the limits can be too hopeful by 0.7 eV or more."}, "notes": ["The limits are from vacancies of Dy, P and S; the vacancy of a whole PS₄ ion; interstitial Dy, P and S; the antisites S on Dy, S on P, Dy on S, P on Dy, Dy on P and P on S. Net charges are in brackets, with any spin. With its electrons paired, each is taken at its usual charges, or, if it has none, at growing charges of both signs, up to one that is too great for it, and beyond 4 only as far as its ions' full charges lead. Unpaired electrons are tried where one of those states has a level for them. A listed state needn't be the defect's stable one anywhere in the gap, and at a high charge may include carriers that the host traps beside it. No molecular ion was calculated as an interstitial. The supercell has 48 atoms, and its images lie 10.7 Å apart. There, at one mean-value k-point, away from Γ, VASP relaxed 80 defect structures with PBEsol, and then, with r²SCAN, each defect's best at each charge that it held. A relaxation stops, often at its first step in the second functional, once it is predicted to gain under 4 meV more in the first or 8 meV in the second, and that gain is counted. One that runs out of steps may have up to 50 meV left. The size correction (after Kumagai and Oba) uses a static permittivity of 10.3 to 11.7 by axis.", "A limit is the Fermi level at which the first of these native defects costs nothing, and says nothing of whether a dopant dissolves or is shallow.", "The remaining notes are on the crystal's structure and ground state.", "Dy is calculated as trivalent, with its 4f electrons held in the core, so their moment and levels are left out. Its PAW file is pslibrary's, regenerated with an added f projector that was set by agreement with VASP.", "The gap in r²SCAN is usually too narrow, but the 4f levels that are left out, above all Pr's and Tb's, can really lie inside a wide gap, and make the real one narrower still."], "caution": "Some of these results are doubtful; see the notes after them.", "structure": {"origin_choice": 2, "cell": {"a": 10.723, "c": 19.05}, "sites": [["Dy", "8a", 0, 0.25, 0.375], ["Dy", "8b", 0, 0.25, 0.125], ["P", "16e", 0.0376, 0, 0.25], ["S", "32g", 0.0661, 0.0042, 0.8394], ["S", "32g", 0.0878, 0.1134, 0.0033]], "relaxed_in": "r²SCAN", "starting_structure": "a measured one from the Crystallography Open Database"}, "values": {"host_band_gap_eV": 3.21, "p_type_limit_above_valence_band_eV": 0.18, "n_type_limit_below_conduction_band_eV": null, "growth_for_these_limits": "the best for each doping", "are_only_lower_bounds": true}, "ground_state": {"method": "r²SCAN", "program": "our DFT code", "energy_above_hull_meV_per_atom": 0, "magnetic_order_without_4f_moments": "none"}, "notes_on_the_results": {"notes": ["Aligned by the mean electrostatic potential, HSE06's valence-band top lies 0.41 eV below r²SCAN's, and its conduction-band bottom 0.22 eV above r²SCAN's, whose gap is 2.58 eV with the supercell's settings. The 4f electrons of Dy are held in the core, so any band edge, level or trapping that they would bring is left out. The chemical potentials are bounded by the crystal's competing phases, calculated in our DFT code with r²SCAN at 0 K. Any lower form of its own formula is ignored.", "p-type limit: 0.18 eV, counted from the valence-band top into the gap. With the Fermi level there, the S vacancy (2+) and interstitial Dy (3+) cost nothing. This is in the growth that favours p-type doping most, with chemical potentials, counted from the elements at 0 K, of −6.51 eV for Dy, −0.83 eV for P and 0.00 eV for S, in equilibrium with elemental S.", "In that growth, with the Fermi level at the valence-band top, the formation energies, in the order in which the donors would pin it, are −0.37 eV for the S vacancy (2+), −0.55 eV for interstitial Dy (3+), 0.61 eV for interstitial P (5+), 0.42 eV for P on Dy (2+), 1.27 eV for Dy on S (5+), 1.27 eV for Dy on S (4+, spin 1/2), 1.04 eV for S on Dy (3+), 0.37 eV for the S vacancy (+, spin 1/2), 1.15 eV for Dy on S (3+), 0.96 eV for S on Dy (2+, spin 1/2), 1.49 eV for interstitial Dy (2+, spin 1/2), 0.94 eV for S on P (+), 2.17 eV for Dy on S (2+, spin 1/2), 1.22 eV for P on Dy (+, spin 1/2), 1.51 eV for S on Dy (+) and 3.15 eV for Dy on S (+). Where a defect costs more at a greater charge, by these energies it never takes that charge with the Fermi level in the gap. For the PS₄ vacancy (3+) there is only a rough estimate from PBEsol, by which it would pin the Fermi level later. Around the S vacancy (2+), its nearest P (at first 2.04 Å away) moves about 0.4 Å outwards.", "n-type limit: not settled, since the whole cell rearranged around S on Dy (5−), which might pin first. The structures that did settle put it at 0.68 eV or more, counted from the conduction-band bottom into the gap. With the Fermi level at that value, the Dy vacancy (3−) costs nothing. This is with chemical potentials, counted from the elements at 0 K, of −5.24 eV for Dy, 0.00 eV for P and −0.53 eV for S, in equilibrium with elemental P and solid Dy₂S₃ (structure by analogy). The limit depends on how stable solid Dy₂S₃ really is, for which only a predicted structure was used.", "In that growth, with the Fermi level at the conduction-band bottom, the formation energies, in the order in which the acceptors would pin it, are −2.04 eV for the Dy vacancy (3−), −0.61 eV for S on Dy (3−), −0.31 eV for the Dy vacancy (2−, spin 1/2), 0.11 eV for P on S (−), 0.24 eV for the S vacancy (2−), 0.41 eV for interstitial S (2−), 0.74 eV for Dy on P (2−), 0.80 eV for S on Dy (2−, spin 1/2), 0.71 eV for the S vacancy (−, spin 1/2), 1.33 eV for S on Dy (−), 1.47 eV for interstitial S (−, spin 1/2), 2.39 eV for Dy on P (−, spin 1/2) and 2.94 eV for Dy on S (−). For a lower form of the S vacancy (2−), the P vacancy (5−) and Dy on S (3−) there is only a rough estimate from PBEsol, by which each would pin the Fermi level later. Around the Dy vacancy (3−), its 8 nearest S (at first 2.81 to 3.00 Å away) move by up to 0.3 Å outwards.", "HSE06 often falls short in a gap this wide. DD-RSH-CAM, a hybrid whose exact exchange follows the crystal's screening in r²SCAN, puts the band edges 3.7 eV apart, by our DFT code and without spin–orbit coupling. With its edges in place of HSE06's, the same defects would give a p-type limit of 0.44 eV. In our tests on four oxides and nitrides, published n-type limits lay within about 0.2 eV of DD-RSH-CAM's, and three p-type ones between the two hybrids'.", "Interstitial P (4+) is left out, since it doesn't hold that charge here, and takes electrons from the valence band or from distant atoms. S on Dy (4−) is left out, since it doesn't hold that charge here, and gives electrons to the conduction band or to distant atoms. Whether a defect holds a charge was tested only in PBEsol or r²SCAN, so a state that is left out might be held with the Fermi level between r²SCAN's band edge and HSE06's. The p-type limit lies beyond r²SCAN's own band edge, so such a state could pin the Fermi level sooner. A hole or an electron in a wide orbital that is made of a band's own states is taken to move with that band's edge from r²SCAN to HSE06. The formation energies above include that change, which is 0.41 eV for S on Dy (2+, spin 1/2).", "A self-trapped hole in the perfect crystal, which isn't counted here, costs nothing with the Fermi level 0.19 eV above the valence-band top, so by this method it pins the Fermi level there first."]}, "run_times": {"this_property": ["Our DFT code, r²SCAN single point (48 atoms, 16 k-points): 21 s on 4 vCPUs (Intel Xeon).", "Our DFT code, HSE06 single point with band energies (48 atoms, 2×2×2 k-mesh, bands at 2 k-points): 3.8 min on 32 vCPUs (AMD EPYC).", "Our DFT code, r²SCAN single point with band energies (48 atoms, 16 k-points, bands at 4 k-points): 16 s on 16 vCPUs (AMD EPYC).", "Our DFT code, r²SCAN DFPT Γ-point phonons, permittivity and Born charges with their ground state (48 atoms, 16 k-points, 16-point k-mesh for the field's response in a reduced basis): 17 min on 32 vCPUs (AMD EPYC).", "pydefect, finite-size charge corrections, 111 runs: 1 to 4 s each on 4 vCPUs, summing to 4.4 min.", "Our DFT code, r²SCAN DFPT permittivity and Born charges with their ground state (48 atoms, 16 k-points, 16-point k-mesh for the field's response in a reduced basis): 7.7 min on 16 vCPUs (AMD EPYC).", "Our DFT code, RPA@r²SCAN dielectric matrix at one q-point with its ground state (48 atoms, 1 k-point, 4,569 empty bands, 100 eV screening cutoff): 5.0 min on 16 vCPUs (AMD EPYC).", "Our DFT code, DD-RSH-CAM single point (48 atoms, 2×2×2 k-mesh): 3.8 min on 32 vCPUs (Intel Xeon).", "Our DFT code, DD-RSH-CAM's screened stand-in single point with band energies (48 atoms, 2×2×2 k-mesh, bands at 2 k-points): 8.0 min on 32 vCPUs (Intel Xeon).", "Its runs, timed or not, include those on the perfect crystal, and any on an element, but not those behind its hull of competing phases."]}}